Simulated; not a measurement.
{"formula": "CdTeO3", "space_group": "Pnma", "property": "relaxed structure and ground state", "method": {"name": "BLYP", "program": "dft", "in_general": "The crystal is relaxed with density functional theory in a plane-wave PAW code, using BLYP, a GGA functional, with spin. DFT starts from a learned potential's guess (PET-MAD or PET-OMat) where that lies near the starting structure, and from the starting structure too where the guess goes far. A few collinear magnetic orders are tried wherever a moment survives, and the relaxation keeps the starting symmetry unless such an order lowers it. All this is at 0 K, for perfectly ordered crystals, without zero-point energy, spin–orbit coupling, a Hubbard U or long-range dispersion forces."}, "structure": {"cell": {"a": 7.927, "b": 14.811, "c": 11.537}, "sites": [["Cd", "8d", 0.0177, -0.0014, 0.2392], ["Cd", "8d", 0.1942, 0.1315, 0.988], ["Te", "4c", 0.1706, 0.25, 0.2325], ["Te", "4c", 0.4621, 0.25, 0.734], ["Te", "8d", 0.1983, 0.0808, 0.504], ["O", "4c", 0.1678, 0.25, 0.8644], ["O", "4c", 0.3223, 0.25, 0.1041], ["O", "8d", -0.0279, 0.6489, 0.3271], ["O", "8d", 0.043, 0.1502, 0.1736], ["O", "8d", 0.0877, 0.5924, 0.0798], ["O", "8d", 0.1357, 0.5256, 0.5888], ["O", "8d", 0.2395, 0.5033, 0.8714]], "relaxed_in": "BLYP", "starting_structure": "a measured one from the Crystallography Open Database", "before_relaxation": {"space_group": "Pnma", "cell": {"a": 7.458, "b": 14.522, "c": 11.046}, "sites": [["Cd", "8d", 0.0352, 0.0007, 0.2329], ["Cd", "8d", 0.2169, 0.133, 0.98], ["Te", "4c", 0.1909, 0.25, 0.2336], ["Te", "4c", 0.4254, 0.25, 0.7301], ["Te", "8d", 0.194, 0.085, 0.5002], ["O", "4c", 0.16, 0.25, 0.8448], ["O", "4c", 0.3478, 0.25, 0.0982], ["O", "8d", 0.0145, 0.6492, 0.3335], ["O", "8d", 0.0596, 0.1525, 0.1743], ["O", "8d", 0.0875, 0.5951, 0.074], ["O", "8d", 0.1376, 0.5192, 0.5932], ["O", "8d", 0.2314, 0.508, 0.8686]]}}, "values": {"volume_Å3_per_atom": 16.93, "density_g_per_cm3": 5.65, "formation_energy_eV_per_atom": -1.08, "band_gap_eV": 2.6, "least_direct_gap_eV": 2.67, "magnetic_order": "none"}, "measured": ["Measured at 293 K: a = 7.458 Å, b = 14.522 Å and c = 11.046 Å (Poupon et al., Dalton Transactions, 2017; COD 7041643). The relaxed volume is 13.2% larger. In the measured cell, the relaxed fractional coordinates put the farthest atom 0.32 Å from its measured place."], "notes_on_the_results": {"notes": ["Relaxed CdTeO₃: space group Pnma, 80 atoms in the primitive cell, 16.93 Å³ per atom, 5.65 g/cm³", "Neighbours: Cd1 and Cd2 have 6 O at 2.27 to 2.47 Å. Te1 and Te3 have 3 O at 1.91 to 1.97 Å [TeO₃ trigonal pyramid]. Te2 has 3 O (2 at 1.92 and 1 at 1.99 Å) [TeO₃ trigonal pyramid]. O1, O2, O4, O5 and O6 have 1 Te at 1.91 to 1.99 Å and 2 Cd at 2.27 to 2.47 Å. O3 has 1 Te at 1.92 Å and 1 Cd at 2.44 Å (Te–O–Cd 115°). O7 has 1 Te at 1.97 Å and 3 Cd (1 at 2.41, 1 at 2.43 and 1 at 2.46 Å). The shortest Cd–Cd distance is 3.51 Å.", "Formation energy: −1.080 eV per atom, from hcp Cd (space group P6_3/mmc), trigonal Te (space group P3_121) and O₂ molecules.", "Magnetism: no moments survive from a start with parallel spins.", "Band gap (BLYP): 2.60 eV, indirect, from Γ to a point near k = (0.28, 0, 0). At their nearest, the two edges' k-points lie 0.22 Å⁻¹ apart. The least direct gap is 2.67 eV, at a point near k = (0.19, 0, 0). Here k is in the reciprocal axes of the conventional cell."]}, "run_times": {"this_calculation": ["The learned potential PET-MAD, first guess at the structure, which DFT may not use (80 atoms): 26 s on 4 vCPUs (AMD EPYC).", "BLYP single point, 2 runs (80 atoms): 23 s (12 k-points, spin-polarised) and 30 s (36 k-points) on 16 vCPUs (AMD EPYC).", "BLYP relaxation, 2 runs (80 atoms, 12 k-points): 30 s (2 steps) and 51 s (12 steps) on 16 vCPUs (AMD EPYC).", "BLYP single point with band energies, 4 runs (80 atoms, 12 k-points): from 21 s (bands at 8 k-points) to 55 s (bands at 53 k-points) on 16 vCPUs (AMD EPYC), summing to 2.0 min.", "Together these used 70 vCPU-minutes."]}}